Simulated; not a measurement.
{"material": "amorphous Al₇₃Si₂₇ oxynitride with 26% N", "family": "silicate glasses and oxynitrides", "design": {"base": "Al", "second": "Si", "second_percent": 27, "third": null, "third_percent": 0, "fourth": null, "fourth_percent": 0, "nitrogen": 26}, "nominal_atomic_percent": {"Al": 29.83, "N": 15.37, "O": 43.76, "Si": 11.03}, "method": "One cell of this glass, which learned potentials quenched from the melt and DFT then relaxed. One cell's values scatter about the glass's. Springs kept the hot anions from pairing. So fast a quench leaves more disorder than a real glass has, and the composition may really crystallise or unmix. VASP then calculated the cells in r²SCAN+rVV10 at one k-point, without spin. A cell counts as relaxed if no force is over 0.15 eV/Å. A learned potential proposes how the ions follow a strain or a field, and directions in which it slides are pinned. That can leave one cell's modulus a fifth too high. The moduli are Voigt's averages, an upper bound. Neighbours are counted within 1.32 times the cation's usual distance to its three nearest anions, and their means are over the cations. The mean bond length averages each kind of bond's median. The formation energy is from the elements' crystals and molecules, whose runs had their own cutoff and k-meshes, with no correction. The electrons' responses are plain r²SCAN's. The spectrum is of independent electrons on a finer mesh, with the empty bands raised by HSE06's shift. Tauc's line is fitted where α is 30,000 to 200,000 per cm, and no gap is given where it ends well below the cells' lowest transitions. The index is at 633 nm, from ε∞ in a finite field, with that spectrum's dispersion.", "check_against_measurements": {"summary": "Against measurements on dense films and bulk glasses of oxides and oxynitrides, this method's mean error, and its root-mean-square error in a change, were: density 1% low and 5% (45 cases); Young's modulus 18% low and 21% (29 cases); index 1% high and 3% (34 cases); dielectric constant κ 3% low and 37% (76 cases); Tauc gap 13% low and 23% (31 cases, and 1 with no value). Over amorphous materials of all sorts, they were 1% high and 2% for 50 bond lengths, and 1% high and 13% for 53 coordination numbers. No formation energy or thermal conductivity was compared.", "properties": {"density": {"bar": "met", "least_change_taken_as_resolved": "12%"}, "Young's modulus": {"bar": "missed, with an error in a change of 21% (23% among films), against a bar of 11% and 64% for predicting no change", "least_change_taken_as_resolved": "26%"}, "refractive index": {"bar": "missed, with an error in a change of 4.1% among films, against a bar of 3.5% and 19% for predicting no change", "least_change_taken_as_resolved": "7%"}, "dielectric constant κ": {"bar": "missed, with an error in a change of 37% (45% among films), against a bar of 15% and 90% for predicting no change", "least_change_taken_as_resolved": "45%"}, "Tauc gap": {"bar": "missed, with an error in a change of 23%, against a bar of 9% and 39% for predicting no change", "least_change_taken_as_resolved": "26%"}, "mean bond length": {"bar": "missed, with an error in a change of 2.7% among films, against a bar of 2% and 22% for predicting no change", "least_change_taken_as_resolved": "4%"}, "mean coordination number": {"bar": "missed, with an error in a change of 13% (15% among films), against a bar of 10% and 69% for predicting no change", "least_change_taken_as_resolved": "17%"}}}, "atoms_in_the_cell": {"Al": 29, "N": 15, "O": 43, "Si": 11}, "density_g_per_cm3": 2.972, "youngs_modulus_gpa": 155.827, "mean_coordination": 4.225, "mean_bond_length_angstrom": 1.785, "formation_energy_ev_per_atom": -2.603, "static_dielectric_constant": 8.025, "refractive_index": 1.738, "tauc_gap_ev": 5.291, "bulk_modulus_gpa": 111.23, "shear_modulus_gpa": 61.518, "electronic_dielectric_constant": 2.965, "hse06_gap_between_levels_at_gamma_ev": 4.541, "failures": [], "structure_from_the_learned_potential": {"cubic_cell_side_angstrom": 10.378, "positions_angstrom": {"Al": [[2.045, 3.558, 2.684], [1.595, 9.492, 7.797], [7.639, 1.688, 0.558], [5.494, 6.419, 2.8], [9.117, 0.309, 8.653], [4.073, 3.191, 9.146], [5.352, 8.356, 8.154], [10.218, 7.723, 6.177], [1.269, 10.101, 10.37], [0.235, 0.757, 2.771], [6.844, 7.492, 5.58], [6.286, 4.218, 6.533], [8.451, 3.434, 8.916], [4.501, 8.784, 3.934], [9.239, 8.16, 3.732], [7.84, 0.442, 3.065], [10.081, 5.303, 4.182], [1.883, 9.091, 4.78], [8.717, 5.857, 1.57], [5.465, 9.672, 1.106], [9.948, 0.725, 5.821], [8.618, 5.241, 6.869], [0.945, 2.221, 8.127], [3.472, 5.487, 1.185], [4.802, 5.591, 8.843], [0.626, 4.316, 0.032], [4.787, 3.541, 3.447], [3.756, 3.716, 6.286], [2.829, 6.003, 4.143]], "N": [[3.197, 1.991, 5.976], [4.047, 5.222, 2.99], [9.646, 4.365, 1.254], [4.683, 4.519, 0.046], [6.826, 5.73, 1.433], [3.718, 10.099, 5.04], [5.867, 7.566, 4.095], [9.044, 7.223, 0.347], [0.581, 0.44, 8.758], [3.346, 2.462, 3.305], [3.091, 6.311, 8.667], [8.726, 1.733, 2.043], [3.411, 10.119, 7.822], [4.875, 4.153, 7.697], [6.029, 6.907, 9.095]], "O": [[5.106, 9.492, 9.668], [9.178, 6.488, 3.155], [8.531, 9.132, 2.409], [6.759, 8.379, 0.91], [9.464, 0.38, 4.142], [0.469, 8.038, 4.423], [4.83, 1.665, 9.417], [2.895, 0.298, 0.126], [6.527, 8.875, 6.82], [4.43, 9.536, 2.404], [7.078, 5.839, 6.236], [9.952, 5.835, 5.895], [1.777, 7.724, 6.75], [5.682, 0.888, 6.752], [7.217, 3.433, 10.342], [2.998, 5.441, 5.913], [2.446, 3.017, 8.567], [8.443, 0.293, 6.87], [6.927, 0.141, 4.582], [8.539, 8.075, 5.353], [2.981, 7.754, 4.162], [6.019, 3.285, 2.241], [2.125, 4.16, 1.009], [0.454, 10.041, 1.47], [8.229, 1.68, 9.238], [1.628, 0.369, 3.924], [9.62, 7.694, 7.907], [7.863, 3.63, 7.171], [2.269, 6.748, 0.898], [0.188, 2.143, 6.547], [1.546, 8.507, 9.408], [5.276, 3.774, 5.145], [8.684, 5.39, 8.653], [0.617, 5.976, 9.482], [4.73, 7.021, 1.219], [0.639, 2.509, 2.679], [6.639, 0.536, 1.474], [1.404, 5.001, 3.709], [10.267, 3.332, 9.116], [8.547, 9.741, 9.999], [9.129, 3.876, 3.881], [4.477, 7.469, 6.845], [0.67, 9.703, 6.232]], "Si": [[3.976, 0.311, 9.34], [8.405, 8.706, 0.796], [6.127, 6.949, 0.366], [3.055, 6.726, 7.024], [6.933, 10.378, 6.187], [9.478, 3.181, 2.449], [6.14, 4.194, 0.922], [4.058, 0.596, 6.49], [1.979, 6.964, 9.744], [2.992, 1.246, 4.394], [9.504, 6.716, 9.182]]}}, "structure_relaxed_by_dft": {"cubic_cell_side_angstrom": 10.358, "positions_angstrom": {"Al": [[2.065, 3.534, 2.668], [1.608, 9.466, 7.766], [7.637, 1.7, 0.564], [5.485, 6.367, 2.807], [9.118, 0.314, 8.626], [4.111, 3.218, 9.131], [5.323, 8.357, 8.135], [10.202, 7.715, 6.178], [1.263, 10.112, 10.332], [0.228, 0.76, 2.758], [6.829, 7.474, 5.567], [6.246, 4.189, 6.497], [8.455, 3.442, 8.896], [4.482, 8.729, 3.903], [9.223, 8.155, 3.735], [7.835, 0.452, 3.065], [10.072, 5.298, 4.185], [1.89, 9.056, 4.749], [8.687, 5.859, 1.587], [5.456, 9.673, 1.122], [9.943, 0.723, 5.798], [8.588, 5.222, 6.846], [0.964, 2.254, 8.043], [3.462, 5.49, 1.195], [4.807, 5.615, 8.827], [0.601, 4.345, 0.054], [4.781, 3.49, 3.479], [3.567, 3.639, 6.52], [2.831, 5.937, 4.183]], "N": [[3.189, 1.94, 5.912], [4.03, 5.176, 2.995], [9.614, 4.366, 1.261], [4.671, 4.518, 0.059], [6.81, 5.72, 1.44], [3.715, 10.034, 5.01], [5.876, 7.551, 4.062], [9.015, 7.217, 0.356], [0.612, 0.474, 8.708], [3.36, 2.398, 3.225], [3.074, 6.296, 8.69], [8.729, 1.731, 2.045], [3.441, 10.058, 7.797], [4.9, 4.172, 7.714], [6.024, 6.925, 9.091]], "O": [[5.096, 9.485, 9.674], [9.154, 6.479, 3.168], [8.524, 9.124, 2.41], [6.74, 8.379, 0.935], [9.452, 0.374, 4.136], [0.47, 8.005, 4.42], [4.816, 1.676, 9.378], [2.875, 0.359, 0.098], [6.497, 8.861, 6.794], [4.379, 9.506, 2.386], [7.053, 5.824, 6.213], [9.94, 5.824, 5.899], [1.756, 7.705, 6.771], [5.674, 0.894, 6.737], [7.198, 3.428, 10.314], [2.934, 5.39, 5.966], [2.552, 3.098, 8.237], [8.436, 0.299, 6.857], [6.916, 0.154, 4.569], [8.521, 8.07, 5.357], [2.977, 7.687, 4.176], [6.02, 3.284, 2.256], [2.119, 4.139, 0.974], [0.435, 10.036, 1.439], [8.269, 1.695, 9.238], [1.631, 0.333, 3.878], [9.598, 7.712, 7.903], [7.843, 3.617, 7.158], [2.243, 6.741, 0.933], [0.19, 2.168, 6.486], [1.541, 8.512, 9.401], [5.25, 3.719, 5.152], [8.674, 5.38, 8.636], [0.604, 5.988, 9.482], [4.712, 6.992, 1.233], [0.644, 2.51, 2.689], [6.639, 0.543, 1.472], [1.404, 4.971, 3.7], [10.315, 3.352, 9.081], [8.525, 9.715, 9.95], [9.101, 3.878, 3.887], [4.459, 7.419, 6.851], [0.679, 9.688, 6.211]], "Si": [[3.976, 0.312, 9.31], [8.387, 8.708, 0.796], [6.116, 6.953, 0.38], [3.027, 6.696, 7.043], [6.925, 0.007, 6.175], [9.463, 3.179, 2.458], [6.126, 4.184, 0.93], [4.055, 0.567, 6.446], [1.965, 6.969, 9.755], [3.004, 1.207, 4.337], [9.471, 6.723, 9.17]]}}, "run_times": ["melt and quench on the learned potential PET-MAD-S 1.6 (with VASP's single points, to correct its pressure), 6 runs (98 to 100 atoms): 2,518 to 10,465 s each on 4 vCPUs (AMD EPYC, Intel Xeon).", "r²SCAN+rVV10 relaxation in VASP, 6 runs (98 to 100 atoms): 286 to 575 s each on 16 vCPUs (AMD EPYC).", "r²SCAN response to a field in VASP, 4 runs (98 to 100 atoms): 375 to 725 s each on 16 vCPUs (AMD EPYC, Intel Xeon).", "r²SCAN+rVV10 force constants in VASP, 4 runs (98 to 100 atoms): 345 to 1,360 s each on 16 vCPUs (AMD EPYC, Intel Xeon).", "r²SCAN+rVV10 elastic constants in VASP, 6 runs (98 to 100 atoms): 436 to 1,611 s each on 16 vCPUs (AMD EPYC, Intel Xeon).", "HSE06 levels in VASP, 4 runs (98 to 100 atoms): 85 to 122 s each on 16 vCPUs (AMD EPYC, Intel Xeon).", "r²SCAN optical spectrum in VASP, 4 runs (98 to 100 atoms): 289 to 786 s each on 16 vCPUs (AMD EPYC, Intel Xeon)."]}